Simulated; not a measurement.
{"formula": "LiGaCl3", "space_group": "Pnma", "property": "large polarons", "method": {"name": "r²SCAN, by Fröhlich's model and Feynman's solution of it, from the band masses, the Born charges and the vibrations at Γ", "program": "dft", "known_error": "In our tests on six simple semiconductors and halides, the electrons' coupling lay within 20% of the value that follows from measurements in five (listed by Devreese, arXiv:cond-mat/0004497) and was half of it in CuCl (whose measured phonon we took from memory), and holes, edges of d or f bands and compounds of Pb, Bi or Po weren't tested."}, "notes": ["Masses are in electron masses, at the polar phonons' energy from each band edge, and α is the Fröhlich coupling. The model leaves out short-range forces, which can trap a carrier whatever its α.", "Here k is in the reciprocal vectors of the cell that is given.", "The remaining notes are on the crystal's structure and ground state.", "The gap of a halide in r²SCAN is typically 25 to 35% too narrow, by our tests."], "structure": {"cell": {"a": 15.115, "b": 9.711, "c": 6.147}, "sites": [["Li", "8d", 0.1309, 0.0109, 0.1154], ["Ga", "4c", 0.0062, 0.25, 0.5484], ["Ga", "4c", 0.358, 0.25, 0.0857], ["Cl", "4c", 0.1122, 0.25, 0.2922], ["Cl", "4c", 0.3437, 0.25, 0.448], ["Cl", "8d", 0.0324, 0.0666, 0.7649], ["Cl", "8d", 0.2205, 0.5719, 0.4524]], "relaxed_in": "r²SCAN", "starting_structure": "a measured one from the Crystallography Open Database"}, "values": {"electron_frohlich_coupling": 6.62, "electron_polaron_binding_meV": null, "electron_polaron_mass_m_e": null, "hole_frohlich_coupling": 6.81, "hole_polaron_binding_meV": null, "hole_polaron_mass_m_e": null, "mean_longitudinal_polar_phonon_meV": 35}, "ground_state": {"method": "r²SCAN", "program": "dft", "energy_above_hull_meV_per_atom": 0, "magnetic_order": "none"}, "notes_on_the_results": {"notes": ["ε∞ is 3.12 and ε₀ is 9.04, and 1/ε∞ − 1/ε₀, as a mean over directions, is 0.210. The longitudinal polar modes that screen most lie between 22 and 45 meV.", "Electrons, at a point near k = (0, 0, 0.47): the conductivity mass is 2.1, and α uses ⟨√m⟩² = 2.5, over 2 bands. Summed over the polar modes, α is 6.62, and with a mean phonon of 35 meV the length √(ħ/2mω) is 6.5 Å. The polaron is bound by 267 meV, and its mass is 38. With the band's anisotropy, the coupling adds to the polaron's mass, to first order, as α = 8.22 would in a round band. The bands' mixing, which is left out, would make the polaron heavier. By direction and band, the masses run from about 1.1 to 33 or more, so one mass stands for them only roughly. The polaron's binding and mass count as no value, since so strongly coupled a carrier may well trap itself and hop, which a large polaron's model doesn't describe. Another valley at a point near k = (0.17, 0, 0), 0.09 eV further from the gap, is left out.", "Holes, at Γ: the conductivity mass is 2.5, and α uses ⟨√m⟩² = 2.6. Summed over the polar modes, α is 6.81, and with a mean phonon of 35 meV the length √(ħ/2mω) is 6.4 Å. The polaron is bound by 276 meV, and its mass is 44. With the band's anisotropy, the coupling adds to the polaron's mass, to first order, as α = 8.50 would in a round band. By direction and band, the masses run from about 1.0 to 6.6 or more, so one mass stands for them only roughly. The polaron's binding and mass count as no value, since so strongly coupled a carrier may well trap itself and hop, which a large polaron's model doesn't describe.", "Each band within 0.12 eV of an edge is calculated out to 0.4 Å⁻¹ from it, and interpolated smoothly between the calculated directions. The conductivity mass is from the carriers' mean squared speed in those bands, by Boltzmann's weights. Their kT is set to two fifths of the phonons' energy, so that a parabolic band's current would be carried at that energy.", "For the coupling and the range of masses, a band is taken as a parabola in each direction, which understates α and the polaron's mass where it flattens further out. Where it doesn't reach the phonons' energy, the parabola is fitted where it comes nearest to that, and is rough. In the coupling, a split-off band counts by its Boltzmann factor at 300 K, or is left out if it's over 0.04 eV away and flat in some direction. A polaron's mass is the conductivity mass times the factor that Feynman's whole solution gives for the ellipsoid that best fits its band."]}, "run_times": {"this_property": ["r²SCAN DFPT Γ-point phonons, permittivity and Born charges with their ground state (40 atoms, 12 k-points, further k-points of its own for the field's response): 3.5 min on 16 vCPUs (Intel Xeon).", "r²SCAN single point with band energies, 4 runs (40 atoms, 12 k-points): from 8 s (bands at 7 k-points) to 2.1 min (bands at 106 k-points) on 16 vCPUs, summing to 3.5 min.", "r²SCAN single point with band energies (40 atoms, 12 k-points, bands at 1 k-point): 23 s on 4 vCPUs (Intel Xeon).", "Together these used 1.9 vCPU-hours."]}}